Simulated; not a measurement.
{"formula": "Zr5Sb3As", "space_group": "P6_3/mcm", "property": "Bader charges", "method": {"name": "r²SCAN, with Bader's analysis of the density", "program": "our DFT code", "known_error": "In our tests on over 100 crystals, our DFT code's and VASP's mean charges of an element differed by 0.01 e in the median, and by about 0.3 e at most, in perchlorates, where our DFT code's match a calculation with all the electrons."}, "notes": ["Sites are numbered by element in the order of the structure's list, and are given only where an element's atoms differ by 0.05 e or more.", "A Bader charge is not an oxidation state: in a salt it's usually smaller, and in an alloy it also counts how the atoms share the space.", "Our own script averages the atoms' charges, and gives any maximum of the density on a bond between two like atoms of a non-metal or metalloid to those atoms.", "Electrons between the atoms, as in an electride, count as an atom's unless the density has a maximum there.", "The values leave out spin–orbit coupling."], "structure": {"cell": {"a": 8.629, "c": 5.95}, "sites": [["Zr", "4d", "1/3", "2/3", 0], ["Zr", "6g", 0.2625, 0, 0.25], ["Sb", "6g", 0.6043, 0, 0.25], ["As", "2b", 0, 0, 0]], "relaxed_in": "r²SCAN", "starting_structure": "a calculated one from the Materials Project"}, "values": {"mean_charges_e": {"Zr": 1.22, "Sb": -1.56, "As": -1.4}, "charges_of_unlike_sites_e": {"Zr1": 1.03, "Zr2": 1.34}, "mean_basin_volumes_Å3": {"Zr": 16.2, "Sb": 29.6, "As": 21.9}}, "ground_state": {"method": "r²SCAN", "program": "our DFT code", "energy_above_hull_meV_per_atom": 23, "magnetic_order": "none"}, "run_times": {"this_property": ["Our DFT code, r²SCAN single point with Bader charges (18 atoms, 324 k-points): 13 s on 16 vCPUs (AMD EPYC)."]}}